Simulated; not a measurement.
{"formula": "CsMnCl3", "space_group": "Pm-3m", "property": "relaxed structure and formation energy", "method": {"name": "r²SCAN+U+rVV10 (U = 1.7 eV on Mn)", "program": "dft", "known_error": "On oxides and halides with a U in our tests, it missed measured formation enthalpies by 0.03 eV per atom and volumes by 2% on average. Its competing phases and elements may have used any of our builds. Put on one zero, their energies agreed within 0.13 meV per atom in nine of ten, but about one magnetic run in fifty ended in another state."}, "notes": ["A learned potential took the relaxation's first steps, and DFT finished it. No distortion of lower symmetry was looked for, except any that an order of spins or orbitals brings, so the crystal may be unstable against one.", "The hull is built from a list of measured and predicted phases of these elements, in the same method. Most of those were relaxed by a learned potential and then loosely by DFT, which in a few left the potential's cell as it was.", "The energies of the metals with a U, and of O₂, F₂ and Cl₂, each have a shift that is fitted to measured formation enthalpies.", "The formation energy is relative to bcc Cs, Mn's fitted energy and Cl₂'s fitted energy.", "Its gap is called direct or indirect in the zone of the magnetic cell, which is twice as large as the crystal's primitive cell and folds its bands.", "In our tests on five chlorides and bromides, the gap in r²SCAN with a U was up to 1.5 eV too narrow.", "r²SCAN+U+rVV10 can choose the wrong magnetic order, or give one to a crystal that really has none."], "values": {"formation_energy_eV_per_atom": -1.977, "energy_above_hull_meV_per_atom": 0, "band_gap_eV": 4.6, "gap_is_direct": false, "least_direct_gap_eV": 4.78, "density_g_per_cm3": 3.7, "volume_Å3_per_atom": 26.42, "magnetic_order": "antiferromagnetic", "kind_of_order_is_decided_in_this_method": true, "net_moment_μB_per_formula_unit": 0.0, "dimensions_of_bonding": 3, "is_polar": false, "nearest_neighbours_Å": {"Mn–Cl": 2.55, "Cs–Cl": 3.6}, "neighbours": {"Cs": "12 Cl at 3.60 Å [CsCl₁₂ cuboctahedron]", "Mn": "6 Cl at 2.55 Å [MnCl₆ octahedron]", "Cl": "2 Mn at 2.55 Å (180° apart) and 4 Cs at 3.60 Å"}, "lowest_mixture_of_other_formulas": [{"formula": "Cs4Mn3Cl10", "space_group": "I4/mmm", "share_of_atoms": 0.785, "formation_energy_eV_per_atom": -2.017, "structure_is_from": "Alexandria"}, {"formula": "CsMn4Cl9", "space_group": "I4_1/a", "share_of_atoms": 0.215, "formation_energy_eV_per_atom": -1.759, "structure_is_from": "the Materials Project"}], "energy_above_that_mixture_meV_per_atom": -16}, "measured": ["Measured on CsMnCl3 (CsMnCl3 I (rhombohedral, 9-layer), R-3m): density 3.49 g/cm³ (X-ray density).", "Measured on CsMnCl3 (CsMnCl3 I (rhombohedral, 9-layer), R-3m): density 3.48 g/cm³ (immersion).", "Measured on CsMnCl3 (CsMnCl3-I, rhombohedral, R-3m): formation enthalpy -228.8 kcal/mol, or -1.984 eV/atom (298 K, solution calorimetry).", "Measured on CsMnCl3 (CsMnCl3-I, rhombohedral, R-3m): formation enthalpy -228.8 kcal/mol (298 K, solution calorimetry).", "Measured on CsMnCl3 (R3m): volume 28.11 Å³/atom (diffraction)."], "structure": {"cell": {"a": 5.093}, "sites": [["Cs", "1a", 0, 0, 0], ["Mn", "1b", 0.5, 0.5, 0.5], ["Cl", "3c", 0, 0.5, 0.5]], "relaxed_in": "r²SCAN+U+rVV10 (U = 1.7 eV on Mn)", "before_relaxation": {"source": "a calculated one from the Materials Cloud three-dimensional crystals database, as copied in the data set Massive Atomic Diversity", "space_group": "Pm-3m", "cell": {"a": 5.035}, "sites": [["Cs", "1a", 0, 0, 0], ["Mn", "1b", 0.5, 0.5, 0.5], ["Cl", "3c", 0, 0.5, 0.5]]}}, "notes_on_the_results": {"notes": ["Through its 6 Cl, Mn shares corners with 6 Mn (Mn–Cl–Mn 180°). That count leaves out Cs.", "Another structure of this formula, in space group R-3m, lies 5 meV per atom below the crystal, which counts as a tie, and its volume is about 3% larger.", "Occupations of the d shells' natural orbitals, out of 1 for each spin, with U = 1.7 eV on Mn: Mn, majority 1.00 × 3, 0.99 × 2 and minority 0.09 × 2, 0.03 × 3."]}, "run_times": {"relaxation_and_ground_state": ["r²SCAN+U+rVV10 single point, 9 runs (spin-polarised): from 6 s (5 atoms, 128 k-points, light settings) to 9 s (10 atoms, 5×5×5 k-mesh) on 4 vCPUs (AMD EPYC), summing to 64 s.", "r²SCAN+U+rVV10 relaxation (5 atoms, 5×5×5 k-mesh, spin-polarised, 4 steps): 11 s on 4 vCPUs (AMD EPYC).", "r²SCAN+U+rVV10 single point with band energies (10 atoms, 5×5×5 k-mesh, bands at 21 k-points, spin-polarised): 7 s on 16 vCPUs (AMD EPYC).", "r²SCAN+U+rVV10 single point with band energies (10 atoms, 5×5×5 k-mesh, bands at 5 k-points, spin-polarised): 9 s on 4 vCPUs (AMD EPYC).", "Together these used 7.5 vCPU-minutes."]}}